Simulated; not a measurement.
{"formula": "RbAuS", "space_group": "Cmcm", "property": "Bader charges", "method": {"name": "r²SCAN+rVV10, with Bader's analysis of the density", "program": "our DFT code", "known_error": "In our tests on over 100 crystals, our DFT code's and VASP's mean charges of an element differed by 0.01 e in the median, and by about 0.3 e at most, in perchlorates, where our DFT code's match a calculation with all the electrons."}, "notes": ["A Bader charge is not an oxidation state: in a salt it's usually smaller, and in an alloy it also counts how the atoms share the space.", "Our own script averages the atoms' charges, and gives any maximum of the density on a bond between two like atoms of a non-metal or metalloid to those atoms.", "The values leave out spin–orbit coupling.", "The remaining notes are on the crystal's structure and ground state.", "The gap in r²SCAN+rVV10 is typically 20 to 30% too narrow, by our tests.", "With spin–orbit coupling a gap in r²SCAN+rVV10 is usually too narrow, so it needn't be nearer the real one than the gap without."], "caution": "The crystal's structure or ground state is in some doubt; see the notes after the results.", "values": {"mean_charges_e": {"Rb": 0.81, "Au": -0.06, "S": -0.76}, "mean_basin_volumes_Å3": {"Rb": 26.7, "Au": 30.3, "S": 29.4}}, "structure": {"cell": {"a": 6.546, "b": 8.118, "c": 6.503}, "sites": [["Rb", "4c", 0, 0.3756, 0.25], ["Au", "4a", 0, 0, 0], ["S", "4c", 0, 0.7962, 0.25]], "relaxed_in": "r²SCAN+rVV10", "starting_structure": "a calculated one from the Alexandria database"}, "ground_state": {"method": "r²SCAN+rVV10", "program": "our DFT code", "energy_above_hull_meV_per_atom": 0, "magnetic_order": "none"}, "notes_on_the_results": {"notes": ["The remaining notes are on the crystal's structure and ground state.", "The crystal's relaxation moved far from the starting structure.", "Learned potentials relaxed some other structures of this formula and put them higher, and DFT didn't calculate them, so one may still be lower."]}, "run_times": {"this_property": ["Our DFT code, r²SCAN+rVV10 single point with Bader charges (6 atoms, 216 k-points): 15 s on 4 vCPUs (Intel Xeon)."]}}